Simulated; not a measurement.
{"formula": "Al2O3", "space_group": "R-3c", "property": "the elastic constants, and the bulk, shear and Young's moduli", "method": {"name": "small strains, starting from the crystal as relaxed in LDA", "program": "our DFT code", "run_in": "LDA", "as_run": ["Our DFT code strained the relaxed crystal, in LDA."], "in_general": "The cell is strained slightly along each independent direction, its atoms are relaxed, and the elastic constants are read from the stresses, in the ground state's own method and magnetic order. The moduli are Hill's means for a dense polycrystal at 0 K. They say how a perfect crystal gives at first, and nothing of when it yields or breaks. Our DFT code, VASP or ABINIT gives the forces and stresses, and our own scripts fit the constants to them. Outside our DFT code they also relax the atoms, and they correct VASP's stress for its cutoff."}, "notes": ["Our DFT code strained the relaxed crystal, in LDA."], "structure": {"cell": {"a": 4.729, "c": 12.892}, "sites": [["Al", "12c", 0, 0, 0.148], ["O", "18e", 0.3059, 0, 0.25]], "relaxed_in": "LDA", "starting_structure": "a measured one from the Crystallography Open Database"}, "values": {"bulk_modulus_in_GPa": 258, "shear_modulus_in_GPa": 163, "Young's_modulus_in_GPa": 404}, "notes_on_the_results": {"notes": ["Elastic constants in GPa (atoms relaxed under strains of about 1%, x along a and y in the plane of a and b): C₁₁ = 494, C₁₂ = 165, C₁₃ = 127, C₃₃ = 492, C₄₄ = 152, C₁₄ = 18.7.", "A polycrystal, by Hill's mean: bulk modulus 258 GPa, shear modulus 163 GPa, Young's modulus 404 GPa, Poisson's ratio 0.24."]}, "run_times": {"this_calculation": ["Our DFT code, LDA relaxation in a fixed cell for the elastic constants, 4 runs (10 atoms, 6×6×6 k-mesh, 5 steps): 29 to 38 s each on 4 vCPUs (Intel Xeon), summing to 2.1 min."]}}